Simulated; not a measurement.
{"formula": "LiPd2Ge", "space_group": "Fm-3m", "property": "relaxed structure and ground state", "method": {"name": "B3LYP", "program": "dft", "in_general": "The crystal is relaxed with density functional theory in a plane-wave PAW code, using B3LYP, a hybrid functional that was fitted to molecules, with a fifth of exact exchange, with spin. DFT starts from a learned potential's guess (PET-MAD or PET-OMat) where that lies near the starting structure, and from the starting structure too where the guess goes far. A few collinear magnetic orders are tried wherever a moment survives, and the relaxation keeps the starting symmetry unless such an order lowers it. All this is at 0 K, for perfectly ordered crystals, without zero-point energy, spin–orbit coupling, a Hubbard U or long-range dispersion forces. Here r²SCAN relaxes each crystal first and searches its magnetic orders. B3LYP then relaxes it again on a coarser k-mesh, and its energy is corrected to the usual mesh by the change that r²SCAN shows between the two. In HSE06, where we tested it, that leaves an error of about 2 meV per atom in an insulator, and up to 20 in a metal. Where both functionals give a crystal no moments and a gap of over 0.15 eV, and r²SCAN shows that the coarser mesh displaces its structure, that is corrected in the same way."}, "notes": ["B3LYP began from r²SCAN's result, and ran on a coarser k-mesh. Its energy is corrected to the usual mesh by the change that r²SCAN shows between the two, which in a metal leaves it uncertain by 5 to 20 meV per atom."], "values": {"volume_Å3_per_atom": 14.39, "density_g_per_cm3": 8.44, "formation_energy_eV_per_atom": -0.643, "band_gap_eV": 0.0, "magnetic_order": "none"}, "structure": {"cell": {"a": 6.129}, "sites": [["Li", "4a", 0, 0, 0], ["Pd", "8c", 0.25, 0.25, 0.25], ["Ge", "4b", 0.5, 0.5, 0.5]], "relaxed_in": "B3LYP", "starting_structure": "a calculated one from the Materials Project", "before_relaxation": {"space_group": "Fm-3m", "cell": {"a": 6.024}, "sites": [["Li", "4a", 0, 0, 0], ["Pd", "8c", 0.25, 0.25, 0.25], ["Ge", "4b", 0.5, 0.5, 0.5]]}}, "notes_on_the_results": {"notes": ["Relaxed LiPd₂Ge: space group Fm-3m, 4 atoms in the primitive cell, 14.39 Å³ per atom, 8.44 g/cm³", "Neighbours: Li has 8 Pd at 2.65 Å and 6 Ge at 3.06 Å. Pd has 4 Ge at 2.65 Å, 4 Li at 2.65 Å and 6 Pd at 3.06 Å. Ge has 8 Pd at 2.65 Å and 6 Li at 3.06 Å.", "Formation energy: −0.643 eV per atom, from bcc Li (space group Im-3m), fcc Pd (space group Fm-3m, ferromagnetic in the lowest state that our search found in B3LYP, unlike the real metal) and Ge (space group Fd-3m).", "Magnetism: no moments. No lower state with moments came from a search in r²SCAN, or from a start with high spins in B3LYP.", "r²SCAN had relaxed the crystal to 13.67 Å³ per atom.", "Band gap (B3LYP): none, so it is a metal."]}, "run_times": {"this_calculation": ["r²SCAN single point, 6 runs (4 atoms): from 3 s (432 k-points) to 7 s (8×8×8 k-mesh, spin-polarised, light settings) on 4 vCPUs (AMD EPYC), summing to 30 s.", "r²SCAN relaxation, 2 runs (4 atoms, 5 steps): 6 s (9×9×9 k-mesh) and 11 s (16×16×16 k-mesh) on 4 vCPUs (AMD EPYC).", "B3LYP single point, 3 runs (4 atoms, 432 k-points): from 28 s to 58 s (both of those: spin-polarised) on 16 vCPUs, summing to 1.9 min.", "B3LYP relaxation (4 atoms, 432 k-points, 4 steps): 48 s on 16 vCPUs (AMD EPYC).", "Together these used 47 vCPU-minutes."]}}